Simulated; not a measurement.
{"material": "amorphous Ta₀.₆Al₀.₄O₂.₁ on GaN", "family": "amorphous insulators on GaN and silicon carbide", "design": {"channel": "GaN", "host": "Ta", "guest": "Al", "share": 0.4, "nitrogen": 0}, "what": "band alignment of amorphous Ta₀.₆Al₀.₄O₂.₁ on GaN(0001)", "method": "The line-up is the mean of 10 stacks in r²SCAN, and the insulator's edges are the median of 6 vibrating cells in dielectric-dependent PBE0. All were quenched with the learned potential PET-MAD. The channel's edges are HSE06's, with spin–orbit coupling. The code is our DFT code, but for the channel's lattice and spin–orbit shift and the permittivity, which are VASP's. The interfaces are abrupt, with no interlayer. A stack has a gap if r²SCAN gives it over 0.3 eV at its one k-point. The others are averaged in, and the barriers are unsound if they are the majority. The optical permittivity is from r²SCAN in VASP.", "check_against_measurements": {"summary": "Barriers for holes were compared with 18 photoemission values from three groups, mostly of simple oxides on GaN. A change of insulator within one group's values was 0.63 eV off, against 1.03 eV for predicting no change, but among the metal oxides alone it was hardly better than predicting no change. Barriers for electrons failed the same check (1.6 eV off, no better than no change), and oxynitrides, the interface's own dipole and the other properties are unchecked.", "properties": {"barrier for holes": {"bar": "missed, with an error in a change of 0.63 eV, where 0.5 was allowed and predicting no change gives 1.03", "least_change_taken_as_resolved": "0.65 eV"}}, "failed": {"barrier for electrons": "an error in a change of 1.63 eV, against a bar of 0.50 and 1.60 for predicting no change"}}, "known_limit": "Against 12 measured cases on GaN and SiC, ten of this method's conduction edges were within about 0.8 eV, as often high as low. MgO's was about 3 eV too low, and that of an oxide of Al and Ti 1.5 eV too high. So a change in the barrier for electrons between insulators was no better than predicting none.", "caveats": ["By our own rule, a cell is partly crystallised if its cations' strongest Bragg peak is over half a perfect crystal's. Glassy ones have 0.15 to 0.4 of it, and some lie between.", "The hybrid's gaps of these glasses can miss those of real films by about 2 eV either way. Silica's is 9.9 eV against a measured 8.9 (Afanas'ev and Stesmans, 2000), and MgO's barriers on GaN are 2.3 eV for holes and 0.1 for electrons, against a measured 1.2 and 2.8 (Supardan and colleagues, 2019)."], "against_photoemission": "This very pair wasn't compared. In the check's Ta₂O₅ on GaN, the insulator's conduction edge over the channel's valence edge is 0.78 eV above one group's measured value, and the barrier for holes is 0.44 eV above one group's measured value. This design may miss by another amount.", "percent_of_stacks_with_a_gap": 100.0, "channel_gap_ev": 3.154, "values": {"electron_barrier_ev": 1.794, "hole_barrier_ev": 1.421, "insulator_gap_ev": 6.368, "density_g_cm3": 5.587, "optical_permittivity": 3.299}, "standard_errors_of_sampling": {"electron_barrier_ev": 0.125, "hole_barrier_ev": 0.107, "insulator_gap_ev": 0.1, "density_g_cm3": 0.098, "optical_permittivity": 0.056}, "partly_crystallised_but_counted_with_the_rest": {"stacks": "0 of 10", "cells_of_the_glass": "0 of 6"}, "definitions": "The barrier for holes is the channel's valence edge less the insulator's, and that for electrons is the insulator's conduction edge less the channel's. By our own rule, the glass's valence edge passes over one filled level for every 20 anions, which in oxides usually puts it 0.2 to 0.7 eV under the highest, and with nitrogen can put it further. Its conduction edge passes over up to as many empty levels that are spread over fewer than ten atoms.", "run_times": ["r²SCAN and HSE06 on the channel's crystal in our DFT code (4 atoms): 11 s on 16 vCPUs (Intel Xeon).", "melt, quench and vibrations of the glass with PET-MAD, 6 runs (105 atoms): 1,544 to 1,998 s each on 4 vCPUs (AMD EPYC, Intel Xeon).", "r²SCAN relaxation of the glass in our DFT code, 6 runs (105 atoms): 143 to 488 s each on 16 vCPUs (AMD EPYC).", "levels of the glass in our DFT code, once with HSE06 and twice with dielectric-dependent PBE0, 6 runs (105 atoms): 181 to 343 s each on 16 vCPUs (AMD EPYC).", "melt and quench of the insulator on the channel with PET-MAD, 10 runs (289 atoms): 685 to 1,797 s each on 16 vCPUs (AMD EPYC, Intel Xeon).", "r²SCAN relaxation of the stack in our DFT code, 10 runs (379 atoms): 431 to 645 s each on 16 vCPUs (AMD EPYC, Intel Xeon)."]}